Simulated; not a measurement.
{"material": "amorphous SiO₂/largely crystalline HfO₂ with an oxide layer of 50% C and 50% Gd", "family": "dipole layers between amorphous silica and largely crystalline hafnia", "design": {"dopant": "Gd", "codopant": "C", "share": 50}, "added_cations_1e14_per_cm2": {"C": 3.63, "Gd": 3.63}, "method": "Learned potentials made this structure. NEP89 quenched the two films, and PET-MAD relaxed them, and then, with every mass set to 25 u, melted the middle of the stack at 5000 K, held it at 3200 K for 4.5 ps, cooled it to 1400 K in 9 ps and then to 100 K, and relaxed it. r²SCAN in VASP at 420 eV (PAW, Γ point, dipole correction) then relaxed it for up to 12 steps, towards 0.12 eV/Å. Atoms tagged 0 stayed where the potentials put them, and those tagged 2 moved as one body. A threshold shift is the vacuum step of a blank, which is the same stack with a layer of HfO₂, less this stack's. The learned potential is poor for open 4f shells, so it melted Y in place of Gd, and only the DFT relaxation tells the two apart. There Gd is trivalent, with its 4f electrons held in the core, so their levels are left out of the gap. In trials with C alone, no chain of bonds joined the silica to the hafnia in 12 of 16 cells. The shift of such a cell is that of two separate faces with the oxide between them, and not of a bonded gate stack. About half of the carbon was free CO₂. Our DFT code has no PAW file of Eu, Gd or Yb with 4f in the core, so VASP calculated these cells. The undoped ones are our DFT code's.", "check_against_measurements": "This method missed its check: for six elements, differences between mean shifts were 0.32 V off, where 0.25 was allowed and predicting no change gives 0.44. That supports a large change's direction, and not its size. The other quantities are unchecked. No measured shift was compared for C. Measured with Gd alone, in other stacks: about −0.35 V from a cap of unknown dose, though +0.11 V without the gate's silicon overlayer (Caraveo-Frescas et al., Applied Physics Letters, 2012).", "limits": "There is no silicon channel, gate metal or fixed charge, and the layer was put at the interface by hand. The potentials have no explicit long-range electrostatics. PET-MAD's energies favour large dipoles more than r²SCAN's do, so it probably exaggerates differences between layers. The slab's free faces can set its gap. The melt's height is fixed by an assumed volume for each oxide, which the added thickness mostly repeats.", "note": "This is one small glass. Its step scatters from glass to glass by 0.6 to 1.2 V, depending on the layer, so only the mean of many is a prediction. A state's shares are of its weight inside VASP's PAW spheres, and another division would give other shares.", "zero_of_the_shifts": "The blank only adds HfO₂ to HfO₂, which should shift nothing, yet its vacuum step lies 0.26 ± 0.05 V from that of the stack with no layer, for an unknown cause. So the zero of these shifts is unsure by about that much, and those from the blank were mostly more negative than the measured ones.", "threshold_shift_of_all_cells_V": {"mean": -0.53, "standard_error": 0.09, "cells": 125, "mean_from_the_stack_with_no_layer": -0.276}, "r2SCAN": {"vacuum_step_hafnia_less_silica_eV": -1.029, "slab_gap_eV": 4.191, "highest_filled_state_shares": {"Si": 0.0, "O": 0.92, "Hf": 0.05, "Gd": 0.03, "C": 0.0}, "lowest_empty_state_shares": {"Si": 0.0, "O": 0.15, "Hf": 0.82, "Gd": 0.02, "C": 0.0}, "threshold_shift_V": -0.48, "largest_force_left_eV_per_angstrom": 0.155, "dopants": {"C": {"effective_coordination_number": 2.72, "oxygen_bond_angstrom": 1.258, "share_of_its_oxygens_on_Si": 0.0, "share_of_its_oxygens_on_Hf": 0.55}, "Gd": {"effective_coordination_number": 5.07, "oxygen_bond_angstrom": 2.268, "share_of_its_oxygens_on_Si": 0.38, "share_of_its_oxygens_on_Hf": 0.52}}, "Si_O_Si_bridges": 45, "oxygens_on_one_Si": 6, "O_O_bonds": 0}, "structure_from_the_learned_potentials": {"cell_angstrom": [10.5, 10.5, 30.0], "elements": "Si O O O O O O Si O Si O O Si O Si Si O O O O O O O Si O Si Si Si O Si O O Si O Si O O O Si Si O O O O O O Si Si O O O O O O Si Si O O O O O Si Si O O O O Si O Si O Si O Hf Hf O Hf Hf Hf O O Hf Hf O O Hf Hf O Hf O O O O O O O Hf O Hf Hf O O O Hf O O O O O O Hf O O Hf O O O Hf O O O Hf O O O Hf O Hf O O O O O O O Hf Hf O Hf Hf O O O O Gd O C O O C O O O C Gd C Gd O O Gd O O O O O O", "tags": "0001010101010001011001101010100111000001011010011110001100101100101111101222212122212212112121222111122122112211111112222221122111212121122121111111111111111111111111", "positions_angstrom": [[4.192, 7.309, 6.411], [10.113, 2.678, 7.087], [5.676, 0.878, 5.289], [3.583, 4.291, 12.327], [7.445, 2.252, 6.794], [2.116, 5.5, 10.722], [2.158, 2.069, 6.566], [5.632, 10.028, 10.99], [2.629, 6.923, 6.184], [0.194, 2.526, 14.23], [1.363, 6.406, 8.512], [1.543, 3.313, 13.576], [7.486, 5.762, 8.745], [6.693, 7.176, 8.632], [5.198, 10.013, 6.108], [8.408, 0.304, 9.936], [8.448, 8.192, 6.544], [7.761, 5.468, 10.332], [1.625, 8.106, 10.662], [10.499, 6.681, 6.144], [5.989, 3.708, 5.421], [3.879, 3.551, 9.893], [2.221, 7.311, 13.088], [3.377, 1.341, 7.361], [8.413, 10.186, 13.487], [1.363, 6.176, 6.884], [9.749, 10.424, 12.664], [5.959, 2.256, 6.171], [4.373, 0.583, 10.908], [1.162, 3.162, 7.247], [6.44, 9.789, 7.129], [7.917, 7.557, 12.081], [1.122, 6.649, 10.112], [5.38, 9.888, 12.67], [8.837, 1.728, 7.392], [5.156, 6.067, 6.052], [8.263, 9.516, 8.948], [6.666, 4.734, 7.791], [5.213, 7.354, 9.249], [9.401, 5.202, 14.422], [4.788, 8.552, 5.505], [3.653, 1.66, 13.252], [4.662, 6.076, 10.177], [4.737, 2.256, 7.271], [6.959, 0.334, 10.666], [1.644, 3.34, 8.803], [6.424, 5.077, 6.197], [3.935, 0.249, 12.456], [10.493, 1.258, 13.288], [0.236, 9.128, 12.756], [9.544, 0.188, 11.057], [8.926, 6.031, 8.062], [8.643, 1.626, 8.999], [3.774, 10.405, 6.777], [2.759, 2.854, 12.578], [8.685, 6.281, 11.493], [4.245, 7.67, 8.009], [7.83, 5.786, 5.697], [5.32, 8.653, 10.227], [1.404, 4.589, 6.561], [9.438, 3.521, 14.501], [1.674, 8.545, 12.262], [8.938, 6.659, 6.551], [8.978, 0.225, 6.779], [2.108, 2.249, 11.223], [2.813, 1.052, 8.858], [8.995, 5.391, 12.843], [2.648, 2.46, 9.711], [0.393, 5.648, 14.793], [3.622, 4.935, 10.722], [10.125, 6.459, 10.699], [8.029, 9.513, 7.337], [8.315, 1.073, 17.116], [9.603, 1.465, 24.284], [4.355, 9.299, 23.183], [0.856, 7.86, 24.708], [6.104, 1.464, 24.285], [2.451, 2.426, 16.637], [9.603, 6.715, 24.283], [4.256, 9.351, 21.069], [2.605, 8.182, 22.891], [7.852, 9.302, 23.186], [2.604, 6.711, 24.28], [8.588, 6.594, 20.401], [0.85, 5.419, 24.65], [0.854, 4.048, 23.182], [9.596, 4.906, 20.307], [7.849, 5.421, 24.657], [5.282, 1.444, 19.068], [0.751, 9.556, 21.089], [7.855, 2.614, 24.71], [6.1, 1.232, 17.071], [6.104, 2.934, 22.895], [2.657, 9.827, 12.516], [7.855, 7.863, 24.711], [4.353, 7.86, 24.709], [7.852, 4.051, 23.184], [1.317, 2.976, 18.156], [9.752, 8.177, 20.2], [7.888, 9.565, 17.942], [1.284, 1.566, 20.542], [2.604, 2.932, 22.89], [4.352, 2.61, 24.709], [7.833, 6.535, 17.431], [7.849, 0.172, 24.659], [9.592, 0.212, 22.699], [3.74, 1.575, 20.41], [4.766, 6.792, 20.513], [0.856, 2.61, 24.708], [2.599, 0.207, 22.698], [2.513, 3.166, 19.87], [7.901, 8.959, 21.127], [0.908, 6.922, 20.374], [6.068, 4.868, 20.45], [1.081, 4.283, 20.952], [7.385, 3.05, 16.769], [2.802, 0.359, 16.701], [0.854, 9.298, 23.182], [9.602, 8.186, 22.895], [6.099, 0.211, 22.699], [0.85, 0.169, 24.652], [4.354, 4.049, 23.182], [2.6, 5.457, 22.697], [3.886, 10.209, 18.545], [3.231, 3.982, 15.773], [6.104, 6.712, 24.284], [6.098, 5.46, 22.697], [6.055, 8.55, 20.401], [2.898, 5.16, 18.973], [5.864, 6.408, 16.319], [4.354, 0.169, 24.654], [7.708, 8.548, 16.235], [6.105, 8.185, 22.895], [4.087, 4.269, 21.034], [9.591, 5.461, 22.698], [9.9, 1.044, 20.677], [2.595, 10.404, 20.54], [9.603, 2.936, 22.895], [2.604, 1.462, 24.282], [2.78, 6.122, 20.69], [4.353, 5.418, 24.653], [6.401, 5.39, 18.557], [7.874, 4.24, 21.134], [6.665, 7.999, 18.593], [9.635, 3.056, 17.506], [9.376, 10.243, 19.333], [2.786, 10.361, 17.879], [8.254, 2.72, 11.773], [3.749, 6.625, 15.842], [7.368, 3.026, 12.451], [6.108, 3.005, 19.731], [6.469, 3.324, 13.122], [6.479, 10.364, 19.395], [7.235, 1.82, 16.951], [2.384, 5.601, 14.263], [4.979, 6.982, 15.562], [4.459, 4.948, 17.411], [0.621, 2.167, 15.756], [8.383, 5.849, 15.514], [7.342, 8.463, 14.001], [5.256, 7.748, 14.621], [9.205, 7.977, 18.245], [9.444, 2.701, 19.695], [1.722, 10.094, 18.524], [3.871, 2.754, 18.115], [9.241, 5.079, 18.27]]}, "structure_after_r2SCAN": {"cell_angstrom": [10.5, 10.5, 30.0], "elements": "Si O O O O O O Si O Si O O Si O Si Si O O O O O O O Si O Si Si Si O Si O O Si O Si O O O Si Si O O O O O O Si Si O O O O O O Si Si O O O O O Si Si O O O O Si O Si O Si O Hf Hf O Hf Hf Hf O O Hf Hf O O Hf Hf O Hf O O O O O O O Hf O Hf Hf O O O Hf O O O O O O Hf O O Hf O O O Hf O O O Hf O O O Hf O Hf O O O O O O O Hf Hf O Hf Hf O O O O Gd O C O O C O O O C Gd C Gd O O Gd O O O O O O", "tags": "0001010101010001011001101010100111000001011010011110001100101100101111101222212122212212112121222111122122112211111112222221122111212121122121111111111111111111111111", "positions_angstrom": [[4.192, 7.309, 6.411], [10.113, 2.678, 7.087], [5.676, 0.878, 5.289], [3.737, 4.254, 12.258], [7.445, 2.252, 6.794], [2.167, 5.457, 10.711], [2.158, 2.069, 6.566], [5.669, 10.031, 10.961], [2.629, 6.923, 6.184], [0.388, 2.349, 13.992], [1.363, 6.406, 8.512], [1.62, 3.306, 13.413], [7.486, 5.762, 8.745], [6.693, 7.176, 8.632], [5.198, 10.013, 6.108], [8.437, 0.295, 9.918], [8.448, 8.192, 6.544], [7.779, 5.39, 10.299], [1.681, 8.057, 10.644], [10.499, 6.681, 6.144], [5.989, 3.708, 5.421], [3.921, 3.563, 9.802], [2.365, 7.283, 13.05], [3.377, 1.341, 7.361], [8.474, 10.205, 13.34], [1.363, 6.176, 6.884], [9.829, 10.327, 12.534], [5.959, 2.256, 6.171], [4.421, 0.596, 10.899], [1.162, 3.162, 7.247], [6.44, 9.789, 7.129], [7.971, 7.421, 12.044], [1.162, 6.608, 10.108], [5.404, 9.847, 12.637], [8.837, 1.728, 7.392], [5.156, 6.067, 6.052], [8.263, 9.516, 8.948], [6.666, 4.734, 7.791], [5.213, 7.354, 9.249], [9.541, 4.979, 14.246], [4.788, 8.552, 5.505], [3.706, 1.604, 13.269], [4.704, 6.082, 10.177], [4.737, 2.256, 7.271], [7.005, 0.326, 10.679], [1.644, 3.34, 8.803], [6.424, 5.077, 6.197], [3.965, 0.209, 12.435], [10.656, 1.163, 12.984], [0.279, 9.015, 12.717], [9.639, 0.057, 10.928], [8.926, 6.031, 8.062], [8.643, 1.626, 8.999], [3.774, 10.405, 6.777], [2.904, 2.839, 12.536], [8.738, 6.155, 11.442], [4.245, 7.67, 8.009], [7.83, 5.786, 5.697], [5.329, 8.664, 10.206], [1.404, 4.589, 6.561], [9.655, 3.309, 14.399], [1.741, 8.49, 12.24], [8.938, 6.659, 6.551], [8.978, 0.225, 6.779], [2.24, 2.224, 11.199], [2.813, 1.052, 8.858], [9.064, 5.159, 12.698], [2.684, 2.472, 9.677], [0.481, 5.559, 14.61], [3.681, 4.918, 10.678], [10.167, 6.394, 10.666], [8.029, 9.513, 7.337], [8.547, 0.714, 16.766], [10.067, 0.996, 23.79], [4.819, 8.83, 22.689], [1.32, 7.39, 24.213], [6.568, 0.994, 23.79], [2.782, 2.038, 16.202], [10.067, 6.246, 23.789], [4.69, 8.896, 20.589], [3.069, 7.713, 22.396], [8.317, 8.832, 22.692], [3.068, 6.242, 23.786], [9.213, 6.167, 19.929], [1.314, 4.95, 24.155], [1.318, 3.579, 22.687], [10.035, 4.39, 19.893], [8.313, 4.952, 24.162], [5.654, 0.989, 18.566], [1.196, 9.164, 20.629], [8.319, 2.144, 24.216], [6.328, 0.826, 16.526], [6.568, 2.465, 22.4], [2.676, 9.814, 12.454], [8.319, 7.394, 24.216], [4.817, 7.391, 24.215], [8.316, 3.582, 22.69], [1.695, 2.611, 17.734], [10.324, 7.751, 19.681], [8.338, 9.186, 17.576], [1.749, 1.114, 20.026], [3.068, 2.462, 22.395], [4.816, 2.141, 24.214], [8.272, 6.123, 17.206], [8.313, -0.297, 24.164], [10.056, -0.257, 22.205], [4.189, 1.125, 19.949], [5.276, 6.334, 20.076], [1.32, 2.141, 24.214], [3.063, -0.262, 22.204], [2.955, 2.725, 19.394], [8.39, 8.529, 20.633], [1.569, 6.648, 19.845], [6.477, 4.394, 20.005], [1.531, 3.867, 20.47], [7.607, 2.67, 16.276], [3.066, -0.042, 16.252], [1.318, 8.829, 22.688], [10.066, 7.717, 22.401], [6.563, -0.258, 22.204], [1.314, -0.3, 24.157], [4.818, 3.58, 22.687], [3.064, 4.988, 22.203], [4.259, 9.806, 18.044], [3.516, 3.638, 15.375], [6.568, 6.243, 23.789], [6.562, 4.991, 22.203], [6.515, 8.153, 19.986], [3.429, 4.681, 18.529], [6.136, 6.217, 16.021], [4.818, -0.3, 24.16], [8.089, 8.348, 15.854], [6.569, 7.716, 22.401], [4.539, 3.798, 20.588], [10.055, 4.992, 22.204], [10.382, 0.586, 20.239], [3.048, 9.957, 20.048], [10.067, 2.467, 22.401], [3.068, 0.993, 23.787], [3.298, 5.696, 20.212], [4.817, 4.949, 24.159], [6.881, 4.988, 18.17], [8.283, 3.796, 20.656], [7.161, 7.596, 18.228], [9.94, 2.601, 17.104], [9.864, 9.856, 18.858], [3.124, 9.898, 17.403], [8.273, 2.572, 11.783], [3.954, 6.337, 15.85], [7.398, 2.867, 12.495], [6.467, 2.609, 19.11], [6.511, 3.163, 13.196], [6.872, 9.956, 18.948], [7.463, 1.438, 16.474], [2.524, 5.545, 14.23], [5.13, 6.849, 15.512], [4.974, 4.423, 16.947], [0.905, 1.79, 15.415], [8.486, 5.464, 15.339], [7.295, 8.482, 13.837], [5.222, 7.815, 14.712], [9.683, 7.576, 17.786], [9.881, 2.255, 19.317], [2.11, 9.506, 18.074], [4.2, 2.242, 17.64], [9.667, 4.631, 17.886]]}, "run_times": ["melt and quench of 2 cells with the learned potential PET-MAD, 64 runs (166 atoms): 3,452 to 7,091 s each on 4 vCPUs (AMD EPYC).", "r²SCAN relaxation in VASP, 126 runs (166 atoms): 1,033 to 8,499 s each on 16 vCPUs (AMD EPYC, Intel Xeon).", "HSE06 single point in VASP, 4 runs (166 atoms): 1,476 to 3,916 s each on 16 vCPUs (AMD EPYC)."]}